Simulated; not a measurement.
{"formula": "YNiZn2", "space_group": "Cmcm", "property": "orbital make-up of the electronic states", "method": {"name": "r²SCAN, with Löwdin's projections of the states", "program": "our DFT code", "known_error": "In our tests on 61 crystals, our DFT code and VASP agreed within 0.05 eV on a centre and 1 point on a share nine times in ten, but another choice of orbitals often changes a share by 10 to 60% of itself, and typically moves a centre by 0.1 eV, or by 0.3 for an early metal's d and 0.7 for a metal's p."}, "notes": ["Our DFT code projects the states on free atoms' orbitals, made orthogonal by Löwdin's method, and our own script averages over energy, so counts and shares are approximate.", "A shell's centre is the mean energy of the middle 80% of its filled states, over all its element's atoms, and its marks are the means around their 10% and 90% points. Its count includes its share of the bonds, so a formally empty shell has one too.", "In our tests against measurement (in arXiv:1505.05245 and arXiv:2007.11150), r²SCAN put the d states of Zn and Cd 1.6 to 3.2 eV too high.", "Energies are from the Fermi level, and states are counted down to −12 eV, or −17 for Y 4d and Zn 3d. A shell may have gaps between its marks, so its centre is a mean and needn't be a level. Weight in a distant band can pull a mark far out, and the centre too.", "Densities of states are of both spins, and are converged to about 5%, except beside narrow peaks and in dips. Those at the Fermi level are averaged over about 0.1 eV, so beside a steep edge they take in its tail.", "The d shell of Y is wide enough to take in part of the neighbours' states, so its weight in the filled states and at the Fermi level can be too high."], "caution": "Some of these results are doubtful; see the notes after them.", "structure": {"cell": {"a": 3.974, "b": 9.378, "c": 7.186}, "sites": [["Y", "4c", 0, 0.0629, 0.25], ["Ni", "4c", 0, 0.7798, 0.25], ["Zn", "8f", 0, 0.3487, 0.055]], "relaxed_in": "r²SCAN", "starting_structure": "a calculated one from the Open Quantum Materials Database"}, "values": {"filled_shells": {"Y 4d": {"electrons_per_atom": 2.6, "centre_eV": -2.4, "lower_mark_eV": -5.9, "upper_mark_eV": -0.3}, "Ni 3d": {"electrons_per_atom": 9.0, "centre_eV": -1.84, "lower_mark_eV": -2.8, "upper_mark_eV": -1.0}, "Zn 3d": {"electrons_per_atom": 9.9, "centre_eV": -7.32, "lower_mark_eV": -7.6, "upper_mark_eV": -7.0}}, "states_at_the_fermi_level_per_eV_per_atom": 0.49, "mean_states_per_eV_per_atom_in_ranges_from_the_fermi_level": {"−1.5 to 0 eV": 0.76, "−0.3 to 0 eV": 0.52, "0 to 0.3 eV": 0.45, "0 to 1.5 eV": 0.46}, "shares_at_the_fermi_level_percent": {"Y 4d": 39, "Ni 3d": 20, "Zn 3d": 1, "the rest": 40}, "states_at_the_fermi_level_per_eV_per_atom_of_its_element": {"Y 4d": 0.77, "Ni 3d": 0.4, "Zn 3d": 0.012}}, "ground_state": {"method": "r²SCAN", "program": "our DFT code", "energy_above_hull_meV_per_atom": 4, "magnetic_order": "none"}, "notes_on_the_results": {"notes": ["Within 1.5 eV of the Fermi level the density of states, per eV and atom and averaged over about 0.1 eV, is highest (1.86) at the lower end of that range. Within 1.5 eV of the Fermi level it is lowest (0.20) at the upper end of that range.", "The rest of the states lies in shells that aren't named, such as most elements' outer s, or in no orbital, as between the atoms. At the Fermi level it is so large that the named shells are a poor description. Most metals' empty p shells aren't projected on, so their neighbours' counts and shares take in part of that weight."]}, "run_times": {"this_property": ["Our DFT code, r²SCAN single point with density of states (8 atoms, 500 k-points, 2,916-point k-mesh for the density of states): 25 s on 16 vCPUs (AMD EPYC)."]}}